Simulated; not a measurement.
{"formula": "GaZrSe", "space_group": "I4/mmm", "property": "relaxed structure and formation energy", "method": {"name": "r²SCAN", "program": "dft", "known_error": "On compounds other than oxides and halides in our tests, it missed measured formation enthalpies by 0.06 eV per atom and volumes by 1.6% on average. Its competing phases and elements may have used any of our builds. Put on one zero, their energies agreed within 0.13 meV per atom in nine of ten, but about one magnetic run in fifty ended in another state."}, "notes": ["A learned potential took the relaxation's first steps, and DFT finished it. No distortion of lower symmetry was looked for, except any that an order of spins or orbitals brings, so the crystal may be unstable against one.", "The hull is built from a list of measured and predicted phases of these elements, in the same method. Most of those were relaxed by a learned potential and then loosely by DFT, which in a few left the potential's cell as it was.", "In our tests the cohesive energies of 22 transition metals missed by 0.4 eV per atom on average, and a compound carries its elements' errors in proportion.", "The states at the Fermi level are averaged over about 0.1 eV."], "values": {"formation_energy_eV_per_atom": -1.067, "energy_above_hull_meV_per_atom": 48, "cohesive_energy_eV_per_atom": 4.75, "band_gap_eV": 0.0, "states_at_fermi_level_per_eV_per_atom": 0.4, "unenhanced_sommerfeld_coefficient_mJ_per_K2_per_mol_of_atoms": 0.94, "density_g_per_cm3": 6.91, "volume_Å3_per_atom": 19.23, "magnetic_order": "none", "dimensions_of_bonding": 3, "is_polar": false, "nearest_neighbours_Å": {"Ga–Ga": 2.62, "Zr–Se": 2.79}, "neighbours": {"Ga": "4 Ga at 2.62 Å and 4 Zr at 2.92 Å", "Zr": "5 Se (4 at 2.79 and 1 at 2.94 Å), 4 Ga at 2.92 Å and 4 Zr at 3.70 Å", "Se": "5 Zr (4 at 2.79 and 1 at 2.94 Å) [SeZr₅ square pyramid]"}, "lowest_mixture_of_other_formulas": [{"formula": "Zr2Se3", "space_group": "Cc", "share_of_atoms": 0.556, "formation_energy_eV_per_atom": -1.59, "structure_is_by_analogy": true}, {"formula": "ZrGa3", "space_group": "I4/mmm", "share_of_atoms": 0.444, "formation_energy_eV_per_atom": -0.521, "structure_is_from": "the Materials Project"}], "energy_above_that_mixture_meV_per_atom": 48}, "structure": {"cell": {"a": 3.705, "c": 16.812}, "sites": [["Ga", "4c", 0, 0.5, 0], ["Zr", "4e", 0, 0, 0.1344], ["Se", "4e", 0, 0, 0.3093]], "relaxed_in": "r²SCAN", "before_relaxation": {"source": "a calculated one from the Alexandria database", "space_group": "I4/mmm", "cell": {"a": 3.732, "c": 16.77}, "sites": [["Ga", "4c", 0, 0.5, 0], ["Zr", "4e", 0, 0, 0.1343], ["Se", "4e", 0, 0, 0.3095]]}}, "notes_on_the_results": {"notes": ["Through its 5 Se, Zr shares edges with 8 Zr, and corners with 4 Zr (Zr–Se–Zr 140°). That count leaves out Ga.", "The formation energy is relative to α-Ga, ω-Zr (lower in r²SCAN than its usual form) and trigonal Se.", "Another structure of this formula, one from Alexandria in space group P4/nmm, lies 15 meV per atom below the crystal. That structure has a formation energy of −1.081 eV per atom and 19.4 Å³ per atom, and is listed with 6 atoms in its primitive cell. On its own mesh of k-points, that structure's gap is zero in r²SCAN.", "No lower state came from starting with parallel spins."]}, "run_times": {"relaxation_and_ground_state": ["The learned potential PET-MAD, first guess at the structure, which DFT may not use (6 atoms): 14 s on 4 vCPUs (AMD EPYC).", "r²SCAN single point, 5 runs (6 atoms): from 8 s (72 k-points, spin-polarised) to 14 s (800 k-points) on 4 vCPUs (AMD EPYC), summing to 57 s.", "r²SCAN relaxation (6 atoms, 400 k-points, 6 steps): 18 s on 4 vCPUs (AMD EPYC).", "r²SCAN single point with band energies (6 atoms, 512 k-points, bands at 184 k-points): 19 s on 4 vCPUs (AMD EPYC).", "Together these used 7.2 vCPU-minutes."]}}